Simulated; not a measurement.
{"formula": "Na2Mn(SO4)2", "space_group": "C2/c", "property": "Bader charges", "method": {"name": "r²SCAN+U (U = 1.7 eV on Mn), with Bader's analysis of the density", "program": "our DFT code", "known_error": "In our tests on over 100 crystals, our DFT code's and VASP's mean charges of an element differed by 0.01 e in the median, and by about 0.3 e at most, in perchlorates, where our DFT code's match a calculation with all the electrons."}, "notes": ["A Bader charge is not an oxidation state: in a salt it's usually smaller, and in an alloy it also counts how the atoms share the space.", "Our own script averages the atoms' charges, and gives any maximum of the density on a bond between two like atoms of a non-metal or metalloid to those atoms.", "The remaining notes are on the crystal's structure and ground state.", "In our tests on oxides of divalent Mn or Ni, the gap in r²SCAN with a U was mostly too narrow, by up to 1.8 eV.", "r²SCAN+U can choose the wrong magnetic order, or give one to a crystal that really has none."], "values": {"mean_charges_e": {"Na": 0.91, "Mn": 1.65, "S": 4.08, "O": -1.45}, "mean_basin_volumes_Å3": {"Na": 8.7, "Mn": 10.4, "S": 3.4, "O": 15.5}}, "structure": {"cell": {"a": 10.065, "b": 8.132, "c": 8.676, "beta": 116.68}, "sites": [["Na", "8f", 0.137, 0.0531, 0.4404], ["Mn", "4e", 0, 0.5789, 0.25], ["S", "8f", 0.1901, 0.2866, 0.1872], ["O", "8f", 0.1111, 0.1278, 0.1409], ["O", "8f", 0.1463, 0.3951, 0.0357], ["O", "8f", 0.1464, 0.2387, 0.731], ["O", "8f", 0.1543, 0.3689, 0.3173]], "relaxed_in": "r²SCAN+U (U = 1.7 eV on Mn)", "starting_structure": "a calculated one from the Materials Project"}, "ground_state": {"method": "r²SCAN+U", "program": "our DFT code", "energy_above_hull_meV_per_atom": 1, "magnetic_order": "antiferromagnetic"}, "run_times": {"this_property": ["Our DFT code, r²SCAN+U single point with Bader charges (52 atoms, 72 k-points, spin-polarised): 1.7 min on 16 vCPUs (AMD EPYC)."]}}